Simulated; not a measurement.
{"formula": "RhSbO4", "space_group": "I4_1md", "property": "dielectric response", "method": {"name": "r²SCAN perturbation theory, at 0 K", "program": "dft", "known_error": "In our tests against measurements, in r²SCAN, electronic permittivities over 5, in transition metals' compounds, were typically 16% too high (12 crystals), and static ones under 20 in those compounds were 13% off (10, mostly measured at room temperature)."}, "notes": ["In our tests on crystals that have gaps under 1.5 eV and no Pb or Bi, the electronic permittivity was up to 40% off.", "The indices and the reflectance, at normal incidence, hold well below the gap and above the vibrations, and the polarisability is by Clausius and Mossotti's relation. A single permittivity is a mean over directions, and the single index and the reflectance follow from the mean electronic permittivity. The principal indices are listed lowest first, and the birefringence is their spread.", "Tensors have x along a and y in the plane of a and b, and a Born tensor is that of the atom at its site's listed position, with a row for each direction of the field. An element's sites are numbered in the structure's order.", "The listed frequencies are harmonic, at Γ and transverse, with each degenerate set given once. Stability away from Γ wasn't calculated.", "The static permittivity is for a cell that keeps its shape, so it leaves out any part from a piezoelectric strain.", "The values leave out spin–orbit coupling."], "caution": "Some of these results are doubtful; see the notes after them.", "structure": {"cell": {"a": 6.553, "c": 6.245}, "sites": [["Rh", "4a", 0, 0, 0], ["Sb", "4a", 0, 0, 0.4926], ["O", "8b", 0, 0.192, 0.7406], ["O", "8b", 0, 0.1924, 0.2511]], "relaxed_in": "r²SCAN", "starting_structure": "a calculated one from the Materials Project"}, "values": {"static_permittivity": 12.0, "electronic_permittivity": 6.71, "ionic_permittivity": 5.3, "refractive_index": 2.59, "principal_refractive_indices": [2.515, 2.515, 2.735], "birefringence": 0.221, "reflectance_below_the_gap": 0.196, "electronic_polarisability_Å3_per_formula_unit": 10.5, "static_permittivity_tensor": [[12.6, 0, 0], [0, 12.6, 0], [0, 0, 10.9]], "electronic_permittivity_tensor": [[6.32, 0, 0], [0, 6.32, 0], [0, 0, 7.48]], "born_charges_e": [{"site": "Rh", "mean": 2.02, "tensor": [[2.72, 0, 0], [0, 1.26, 0], [0, 0, 2.07]]}, {"site": "Sb", "mean": 5.17, "tensor": [[6.06, 0, 0], [0, 4.09, 0], [0, 0, 5.36]]}, {"site": "O1", "mean": -2.04, "tensor": [[-0.98, 0, 0], [0, -2.81, 0.25], [0, 0.36, -2.33]]}, {"site": "O2", "mean": -1.56, "tensor": [[-0.85, 0, 0], [0, -2.44, -0.08], [0, -0.28, -1.39]]}], "infrared_active_frequencies_cm-1": [142, 223, 260, 270, 310, 338, 524, 560, 582, 597, 613, 663, 686, 771], "permittivity_that_each_adds": [1.43, 0.5, 0.29, 0.11, 0.79, 0.17, 0.82, 0.04, 0.09, 0.0, 0.14, 0.92, 0.0, 0.0], "other_optical_frequencies_cm-1": [46, 195, 224, 242, 336, 342, 541, 607, 764, 774], "highest_polar_longitudinal_frequency_cm-1": 772}, "ground_state": {"method": "r²SCAN", "program": "dft", "energy_above_hull_meV_per_atom": 0, "magnetic_order": "none"}, "notes_on_the_results": {"notes": ["The k-mesh may be coarse for the vibrations. It wasn't refined further, since a small error in their forces would change the static permittivity by under 4%.", "The least direct gap is only 0.88 eV in r²SCAN, whose gaps are usually too narrow, so the electronic permittivity and the figures that grow with it may be too large. In our tests r²SCAN's ε∞ was 7% above measurement in GaAs, but 29% in Cu₂O, whose band edge has d states.", "Of the 5.30 that the ions add to the mean permittivity, 1.43 comes from the vibration at 142 cm⁻¹ (kinetic energy 41% O, 36% Sb and 23% Rh), 0.92 from that at 663 cm⁻¹ (89% O) and 0.82 from that at 524 cm⁻¹ (87% O). The polar vibrations' mean frequency, weighted by what each adds and taken over inverse squares, is 228 cm⁻¹.", "The lowest optical vibration's kinetic energy is 100% O, and the highest one's 97% O.", "The stiffness against its softest strain is too small, or too uncertain, to tell whether the structure is mechanically stable.", "The remaining notes are on the crystal's structure and ground state.", "An estimate puts this formula's other structure higher. It rests on a stored DFT result in the DFT code's r²SCAN+D4, shifted by a fit to the scale of the DFT code's r²SCAN. Only the shift depends on a structure that a learned potential relaxed.", "In our tests on compounds of Rh, Ir, Pd, Pt or Au with oxygen or a halogen, so narrow a gap in r²SCAN was typically 45 to 65% narrower than HSE06's, which may itself be too wide."]}, "run_times": {"this_property": ["r²SCAN DFPT Γ-point phonons, permittivity and Born charges with their ground state (12 atoms, 192 k-points, further k-points of its own for the field's response): 43 s on 16 vCPUs (AMD EPYC)."]}}